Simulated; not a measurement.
{"formula": "VRh5Zn4", "space_group": "P4/mmm", "property": "Bader charges", "method": {"name": "r²SCAN, with Bader's analysis of the density", "program": "our DFT code", "known_error": "In our tests on over 100 crystals, our DFT code's and VASP's mean charges of an element differed by 0.01 e in the median, and by about 0.3 e at most, in perchlorates, where our DFT code's match a calculation with all the electrons."}, "notes": ["Sites are numbered by element in the order of the structure's list, and are given only where an element's atoms differ by 0.05 e or more.", "A Bader charge is not an oxidation state: in a salt it's usually smaller, and in an alloy it also counts how the atoms share the space.", "Our own script averages the atoms' charges, and gives any maximum of the density on a bond between two like atoms of a non-metal or metalloid to those atoms.", "Electrons between the atoms, as in an electride, count as an atom's unless the density has a maximum there.", "The remaining notes are on the crystal's structure and ground state.", "r²SCAN can give a metal moments that are too large, or that the real one lacks, and can choose the wrong order."], "caution": "The crystal's structure or ground state is in some doubt; see the notes after the results.", "structure": {"cell": {"a": 2.991, "c": 14.919}, "sites": [["V", "1a", 0, 0, 0], ["Rh", "1d", 0.5, 0.5, 0.5], ["Rh", "2h", 0.5, 0.5, 0.0981], ["Rh", "2h", 0.5, 0.5, 0.3001], ["Zn", "2g", 0, 0, 0.2038], ["Zn", "2g", 0, 0, 0.4009]], "relaxed_in": "r²SCAN", "starting_structure": "a calculated one from the Open Quantum Materials Database"}, "values": {"mean_charges_e": {"V": 1.25, "Rh": -0.61, "Zn": 0.45}, "charges_of_unlike_sites_e": {"Rh1": -0.48, "Rh2": -0.79, "Rh3": -0.49}, "mean_basin_volumes_Å3": {"V": 9.2, "Rh": 16.4, "Zn": 10.5}}, "ground_state": {"method": "r²SCAN", "program": "our DFT code", "energy_above_hull_meV_per_atom": 41, "magnetic_order": "ferromagnetic", "kind_of_order_is_decided_in_this_method": false}, "notes_on_the_results": {"notes": ["The remaining notes are on the crystal's structure and ground state.", "The magnetic order is undecided, since the lowest states are too close to rank with confidence."]}, "run_times": {"this_property": ["Our DFT code, r²SCAN single point with Bader charges (10 atoms, 1,152 k-points, spin-polarised): 41 s on 16 vCPUs (AMD EPYC)."]}}